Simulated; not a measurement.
{"formula": "LaZnB5O10", "space_group": "P2_1/c", "property": "large polarons", "method": {"name": "r²SCAN, by Fröhlich's model and Feynman's solution of it, from the band masses, the Born charges and the vibrations at Γ", "program": "dft", "known_error": "In our tests on six simple semiconductors and halides, the electrons' coupling lay within 20% of the value that follows from measurements in five (listed by Devreese, arXiv:cond-mat/0004497) and was half of it in CuCl (whose measured phonon we took from memory), and holes, edges of d or f bands and compounds of Pb, Bi or Po weren't tested."}, "notes": ["Masses are in electron masses, at the polar phonons' energy from each band edge, and α is the Fröhlich coupling. The model leaves out short-range forces, which can trap a carrier whatever its α.", "Here k is in the reciprocal vectors of the cell that is given.", "The remaining notes are on the crystal's structure and ground state.", "The gap in r²SCAN is typically 20 to 30% too narrow, by our tests."], "caution": "Some of these results are doubtful; see the notes after them.", "values": {"electron_frohlich_coupling": null, "electron_polaron_binding_meV": null, "electron_polaron_mass_m_e": null, "hole_frohlich_coupling": null, "hole_polaron_binding_meV": null, "hole_polaron_mass_m_e": null, "mean_longitudinal_polar_phonon_meV": 69}, "structure": {"cell": {"a": 8.783, "b": 7.61, "c": 12.674, "beta": 131.26}, "sites": [["La", "4e", 0.0537, 0.1842, 0.2348], ["Zn", "4e", 0.4903, 0.5877, 0.8802], ["B", "4e", 0.0957, 0.6728, 0.6103], ["B", "4e", 0.1576, 0.5945, 0.0071], ["B", "4e", 0.2683, 0.0345, 0.0521], ["B", "4e", 0.3559, 0.5832, 0.2671], ["B", "4e", 0.4888, 0.1847, 0.9156], ["O", "4e", 0.0306, 0.7202, 0.9916], ["O", "4e", 0.085, 0.108, 0.9152], ["O", "4e", 0.1207, 0.5391, 0.8915], ["O", "4e", 0.2146, 0.7195, 0.2397], ["O", "4e", 0.2281, 0.5224, 0.6433], ["O", "4e", 0.3184, 0.6253, 0.5098], ["O", "4e", 0.3221, 0.5373, 0.1384], ["O", "4e", 0.3273, 0.0805, 0.8136], ["O", "4e", 0.4389, 0.1531, 0.4328], ["O", "4e", 0.44, 0.1545, 0.1276]], "relaxed_in": "r²SCAN", "starting_structure": "a measured one from the Crystallography Open Database"}, "ground_state": {"method": "r²SCAN", "program": "dft", "energy_above_hull_meV_per_atom": 0, "magnetic_order": "none"}, "notes_on_the_results": {"notes": ["ε∞ is 3.23 and ε₀ is 9.63, and 1/ε∞ − 1/ε₀, as a mean over directions, is 0.205. The longitudinal polar modes that screen most lie between 28 and 178 meV. One mean stands for them only roughly.", "Electrons, at the zone-boundary point k = (0.5, 0, 0): their bands are flat in some direction, so they have no mass, and the model doesn't apply.", "Holes, at the zone-boundary point k = (0.5, 0.5, 0): the conductivity mass is 7.8, and α uses ⟨√m⟩² = 9.3, over 2 bands. Summed over the polar modes, α is 9.52, and with a mean phonon of 69 meV the length √(ħ/2mω) is 2.4 Å. The polaron is bound by 859 meV, and its mass is 850. The bands' mixing, which is left out, would make the polaron heavier. By direction and band, the masses run from about 4.4 to 21 or more, so one mass stands for them only roughly. The polaron's binding and mass are unsure, since so strongly coupled a carrier may well trap itself and hop, which a large polaron's model doesn't describe. None of these numbers for the holes counts as a value, since in r²SCAN another valley at a point near k = (0.05, 0.15, −0.1), or a flat stretch of the band, lies within 0.05 eV of their edge, and the model leaves that out."]}, "run_times": {"this_property": ["r²SCAN DFPT Γ-point phonons, permittivity and Born charges with their ground state (68 atoms, 3×3×3 k-mesh, further k-points of its own for the field's response): 4.3 min on 16 vCPUs (AMD EPYC).", "r²SCAN single point with band energies, 3 runs (68 atoms, 3×3×3 k-mesh): from 12 s (bands at 15 k-points) to 48 s (bands at 105 k-points) on 16 vCPUs (AMD EPYC), summing to 98 s.", "Together these used 94 vCPU-minutes."]}}